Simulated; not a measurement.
{"formula": "LaGa5", "space_group": "I4/mmm", "property": "optical response and colour of a metal", "method": {"name": "r²SCAN", "program": "dft", "known_error": "In our tests on 21 metals, its reflectance near 633 nm missed the measured one by 4 percentage points in the median, but by 19 to 28 in copper, TiN and AuAl₂, and in an earlier test by 38 in VN."}, "notes": ["The spectrum is that of independent particles, without local fields or spin–orbit coupling. The free electrons' damping isn't calculated, but taken as 0.1 eV. The transitions between bands are smeared by 0.1 eV, and their lifetimes, which would smooth peaks and dips, are left out.", "A reflectance is a flat surface's at normal incidence, and the colour is that of its mirror reflection in daylight. They and ε are means over polarisations. The film is free-standing and has that mean ε, and the sunlight is AM1.5G. The sphere is far smaller than the wavelength, and a value for a range is a mean over photon energy. The dip is the lowest clear local minimum from 390 to 750 nm, and its place is only rough.", "r²SCAN misplaces the f levels of La, so the transitions from or to them are unreliable.", "The lowest plasmon is taken as the first energy at which ε₁ rises through zero with an ε₂ under 2, or under 5 if that zero is sharp. The strongest peak of energy loss can lie far higher. Over 8 eV ε₁ often grazes zero, so the plasmon can be many eV wide, and another zero could have counted. Its energy hasn't been tested against measurement."], "values": {"unscreened_plasma_energy_of_free_electrons_eV": 3.84, "least_unscreened_plasma_energy_over_polarisations_eV": 2.02, "polarisation_of_plasmon_and_onset": "across c", "lowest_plasmon_eV": 13.65, "interband_onset_eV": null, "reflectance_percent": {"450 nm": 60, "550 nm": 60, "633 nm": 63, "650 nm": 63}, "permittivity_at_633_nm": {"ε1": -4.4, "ε2": 28}, "dip_in_reflectance": {"wavelength_nm": 520, "reflectance_percent": 59}, "interband_ε2": {"0.5 eV": 68, "0.75 eV": 55, "1 eV": 54, "1.25 eV": 43, "1.5 eV": 40, "2 eV": 28, "3 eV": 22, "5 eV": 6.9}, "plasmonic_quality_−ε1/ε2_at_633_nm": 0.16, "colour_CIELAB": {"L*": 82, "a*": 2, "b*": 1, "C*": 3}, "sunlight_absorbed_by_an_opaque_piece_percent": 35, "daylight_through_a_10_nm_film_percent": 17, "width_of_hyperbolic_range_eV": 0.0, "absorption_of_a_small_sphere_in_water_um2_per_um3": {"400 to 700 nm": 11, "700 to 1350 nm": 3.2}, "mean_interband_ε2_from_800_to_2500_nm": 51}, "structure": {"cell": {"a": 4.355, "c": 25.803}, "sites": [["La", "4e", 0, 0, 0.147], ["Ga", "4d", 0, 0.5, 0.25], ["Ga", "4e", 0, 0, 0.3044], ["Ga", "4e", 0, 0, 0.4001], ["Ga", "8g", 0, 0.5, 0.0473]], "relaxed_in": "r²SCAN", "starting_structure": "a guess, made by putting other elements into another crystal's structure, and relaxing or resizing it with learned potentials"}, "ground_state": {"method": "r²SCAN", "program": "dft", "energy_above_hull_meV_per_atom": 11, "magnetic_order": "none"}, "notes_on_the_results": {"notes": ["The free electrons' plasma energy is 3.84 eV (4.5 across c and 2.0 along c). The plasmon is given for light polarised across c, where the crystal conducts best. With the transitions between bands, the lowest plasmon lies at 13.65 eV, where that polarisation's ε₁ rises through zero and ε₂, with the free electrons' part, is 0.16.", "For light polarised across c, the ε₂ of the transitions between bands is already over 1 at 0.3 eV, the lowest energy that is looked at, so no onset is given. A clear window, in which it stays under 1 just above the plasmon, is looked for only where the plasmon lies under 5 eV.", "At 633 nm, by axis, ε is −9.1 + 26i across c and 5.0 + 31i along c. Depending on the polarisation, it reflects 65% across c and 59% along c, a contrast of 6 points.", "The absorption of a small sphere of it in water has no strong, clear peak between 0.5 and 5 eV, but rises to 64 μm² per μm³ by 5 eV. The sphere's plasmon needs ε₁ near −3.5 and a small ε₂.", "From 0.3 eV, the lowest energy that is looked at, to 2.49 eV, ε₁ is negative for one polarisation and positive for another. But to count as hyperbolic it has to be larger in size than ε₂ in both, and no such range is 0.05 eV wide. Within that stretch it comes nearest at 0.31 eV, where ε is −141 + 180i across c and 39 + 48i along c."]}, "run_times": {"this_property": ["r²SCAN single point with independent-particle optics (12 atoms, 256 k-points, 128-point k-mesh for the optics, 172 bands, k·p interpolation between the k-points): 1.9 min on 4 vCPUs (AMD EPYC)."]}}